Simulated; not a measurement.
{"formula": "C18H13BF2N2O3", "space_group": "P-1", "property": "Bader charges", "method": {"name": "r²SCAN+rVV10, with Bader's analysis of the density", "program": "our DFT code", "known_error": "In our tests on over 100 crystals, our DFT code's and VASP's mean charges of an element differed by 0.01 e in the median, and by about 0.3 e at most, in perchlorates, where our DFT code's match a calculation with all the electrons."}, "notes": ["Sites are numbered by element in the order of the structure's list, and are given only where an element's atoms differ by 0.05 e or more.", "A Bader charge is not an oxidation state: in a salt it's usually smaller, and in an alloy it also counts how the atoms share the space.", "Our own script averages the atoms' charges, and gives any maximum of the density on a bond between two like atoms of a non-metal or metalloid to those atoms."], "caution": "The crystal's structure or ground state is in some doubt; see the notes after the results.", "structure": {"cell": {"a": 8.258, "b": 8.204, "c": 11.063, "alpha": 100.53, "beta": 92.23, "gamma": 92.91}, "sites": [["C", "2i", 0.0101, 0.077, 0.354], ["C", "2i", 0.0277, 0.9596, 0.2466], ["C", "2i", 0.0914, 0.5014, 0.1969], ["C", "2i", 0.1072, 0.1214, 0.8191], ["C", "2i", 0.1295, 0.2912, 0.5102], ["C", "2i", 0.1446, 0.8958, 0.6024], ["C", "2i", 0.2435, 0.6001, 0.2301], ["C", "2i", 0.2646, 0.0924, 0.7778], ["C", "2i", 0.279, 0.9809, 0.6669], ["C", "2i", 0.3119, 0.136, 0.058], ["C", "2i", 0.3207, 0.6397, 0.348], ["C", "2i", 0.3703, 0.6262, 0.7336], ["C", "2i", 0.3744, 0.1967, 0.1761], ["C", "2i", 0.4077, 0.1754, 0.8472], ["C", "2i", 0.42, 0.1936, 0.9765], ["C", "2i", 0.46, 0.7353, 0.3383], ["C", "2i", 0.467, 0.7532, 0.2135], ["C", "2i", 0.4786, 0.7134, 0.8344], ["H", "2i", 0.0443, 0.3771, 0.4838], ["H", "2i", 0.0478, 0.4786, 0.0996], ["H", "2i", 0.0885, 0.2436, 0.5905], ["H", "2i", 0.0914, 0.2131, 0.9008], ["H", "2i", 0.1483, 0.9339, 0.2158], ["H", "2i", 0.1611, 0.8071, 0.5195], ["H", "2i", 0.2031, 0.0576, 0.0309], ["H", "2i", 0.2489, 0.3547, 0.5299], ["H", "2i", 0.2579, 0.5648, 0.7581], ["H", "2i", 0.282, 0.5952, 0.4287], ["H", "2i", 0.3234, 0.1825, 0.2621], ["H", "2i", 0.3983, 0.9529, 0.6345], ["H", "2i", 0.4491, 0.2181, 0.5896], ["B", "2i", 0.2947, 0.6533, 0.0089], ["O", "2i", 0.0142, 0.4469, 0.2741], ["O", "2i", 0.1466, 0.1576, 0.4089], ["O", "2i", 0.4025, 0.6225, 0.6263], ["N", "2i", 0.3326, 0.6688, 0.1491], ["N", "2i", 0.4513, 0.7168, 0.9552], ["F", "2i", 0.1663, 0.7506, 0.9885], ["F", "2i", 0.2542, 0.4886, 0.9555]], "relaxed_in": "r²SCAN+rVV10", "starting_structure": "a measured one from the Crystallography Open Database"}, "values": {"mean_charges_e": {"C": 0.26, "H": 0.09, "B": 2.43, "O": -1.16, "N": -1.52, "F": -0.86}, "charges_of_unlike_sites_e": {"C1": 0.56, "C2": -0.01, "C3": 1.03, "C4": -0.02, "C5": 0.42, "C6": 0.0, "C7": 0.43, "C8": 0.0, "C9": -0.02, "C10": -0.03, "C11": -0.01, "C12": 1.01, "C13": -0.04, "C14": 0.04, "C15": 0.45, "C16": -0.03, "C17": 0.42, "C18": 0.43, "H1": 0.07, "H2": 0.09, "H3": 0.05, "H4": 0.1, "H5": 0.08, "H6": 0.08, "H7": 0.12, "H8": 0.08, "H9": 0.12, "H10": 0.13, "H11": 0.13, "H12": 0.07, "H13": 0.1}, "mean_basin_volumes_Å3": {"C": 9.9, "H": 5.9, "B": 1.2, "O": 17.1, "N": 12.0, "F": 15.4}}, "ground_state": {"method": "r²SCAN+rVV10", "program": "our DFT code", "energy_above_hull_meV_per_atom": 272, "magnetic_order": "none"}, "notes_on_the_results": {"notes": ["The remaining notes are on the crystal's structure and ground state.", "Its volume ends 5% smaller than in the measured structure from which it began. The calculation leaves out thermal and zero-point expansion.", "In our tests on crystals of molecules, so narrow a gap in r²SCAN+rVV10 was typically 25 to 40% narrower than HSE06's, which may itself be too narrow."]}, "run_times": {"this_property": ["Our DFT code, r²SCAN+rVV10 single point with Bader charges (78 atoms, 60 k-points): 53 s on 16 vCPUs (AMD EPYC)."]}}